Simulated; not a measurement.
{"material": "KNbO₃/BaGeO₃ on BaGeO₃(001)", "family": "junctions of perovskite oxides", "design": {"substrate": "BaGeO3", "face": "001", "first": "KNbO3", "second": "BaGeO3"}, "method": "PAW at 520 eV. Each layer is relaxed in r²SCAN as a strained bulk crystal. Its band edges are those of a dielectric-dependent hybrid, which is PBE0 with its share of exact exchange set once to the inverse of the layer's electronic permittivity in r²SCAN. r²SCAN adds the shifts from a finer k-mesh and from spin–orbit coupling. The potentials at the atoms of an r²SCAN superlattice line up the two layers, whose middles are held while the interfaces relax, and the barriers are the mean of its two interfaces'.", "check_against_measurements": {"summary": "The barrier for holes was compared with five measured junctions (Schafranek et al., 2011; Treske et al., 2015; Baniecki et al., 2017; Kim et al., 2019; Hoffmann et al., 2026), which are too few for a verdict. Two of the five are photoemission values that their authors think 0.3 and 0.4 eV too small, and two more junctions were left out since laboratories disagree. Its mean error was 0.58 eV in a value, more than the measured values' mean size of 0.34 eV, and 0.43 eV in a change between two junctions, which beats predicting no change (0.73 eV) only through one of the five. Two barriers calculated as 1.1 eV were measured as 0.16 and 0.30 eV, and one calculated as −0.54 eV as 0.15 eV. HSE06, which hadn't been chosen beforehand, did better on the same five, with 0.37 eV in a value and 0.16 eV in a change. The barrier for electrons did worse than predicting no change, with a mean error of 1.2 eV on six junctions, whose values were derived from valence offsets and gaps, or from tunnelling fits that their authors call underestimates (Kim et al., 2017 and 2019; Cho et al., 2021). Alloys and the gaps are unchecked.", "properties": {"barrier for holes": {"bar": "missed, with too few cases, an error in a change of 0.43 eV, against a bar of 0.35 and 0.73 for predicting no change, and an error in a value of 0.58 eV, against a bar of 0.17", "least_change_taken_as_resolved": "0.75 eV"}}, "failed": {"barrier for electrons": "an error in a change of 0.83 eV, against a bar of 0.13 and 0.27 for predicting no change"}}, "no_result": "A layer has next to no gap in r²SCAN, so it has no permittivity to set the hybrid by.", "run_times": ["r²SCAN relaxation of a strained layer in the DFT code, 4 runs (20 atoms): 20 to 37 s each on 16 vCPUs (AMD EPYC, Intel Xeon).", "r²SCAN bands and permittivity of a strained layer in the DFT code (20 atoms): 46 s on 16 vCPUs (AMD EPYC).", "r²SCAN bands and permittivity of a strained layer in the DFT code, with no result: 7 s on 16 vCPUs (AMD EPYC).", "r²SCAN relaxation of the superlattice (120 atoms): 297 s on 16 vCPUs (Intel Xeon)."]}